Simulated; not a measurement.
{"formula": "In(NO3)3", "space_group": "Cc", "property": "Seebeck coefficient against doping and temperature", "of": {"carriers": "electrons"}, "method": {"name": "Boltzmann equation at a constant relaxation time, on r²SCAN's bands with spin–orbit coupling", "program": "The DFT code and BoltzTraP2 26.3.1", "known_error": "In our only tests with gaps over 1 eV in r²SCAN, on three oxides and TiCoSb, whose gaps reach 2.2 eV, it fell short of all 14 measured coefficients, typically by a third."}, "notes": ["BoltzTraP2 interpolated the bands from 37 k-points that symmetry leaves distinct, and misses further points near the edges by about 1 meV.", "Each mass is that of one parabolic band with as many electrons and the same conductivity or Seebeck coefficient.", "The values without an axis are for grains of all orientations side by side. In so low a symmetry the axes are the conductivity's principal ones, which are found anew at each doping and temperature.", "While one sign of carrier conducts, the coefficient depends on how the relaxation time changes with energy, and not on its length. The second set of values has scattering in proportion to the density of states, which in doped crystals missed measurements by more, nearly always falling short, and sometimes had the wrong sign.", "Doping only moves the Fermi level in the static crystal's bands, which is crude at 10²¹ per cm³. Phonon drag and polarons are left out, and whether the crystal can be so doped or so heated isn't calculated.", "The remaining notes are on the crystal's structure and ground state.", "The gap in r²SCAN is typically 20 to 30% too narrow, by our tests."], "caution": "Some of these results are doubtful; see the notes after them.", "values": {"net_doping_per_cm3": [1e+18, 1e+19, 1e+20, 1e+21], "seebeck_coefficient_microvolt_per_K": {"300 K": [-749, -550, -351, -145], "600 K": [-782, -583, -384, -182], "900 K": [-812, -613, -415, -215]}, "seebeck_coefficient_with_scattering_by_density_of_states_microvolt_per_K": {"300 K": [-739, -541, -343, -143], "600 K": [-785, -587, -388, -188], "900 K": [-824, -626, -428, -231]}, "seebeck_coefficient_by_axis_microvolt_per_K": {"best conducting": {"300 K": [-751, -553, -354, -144], "600 K": [-773, -575, -376, -171], "900 K": [-797, -599, -400, -198]}, "second": {"300 K": [-725, -527, -328, -128], "600 K": [-784, -586, -387, -190], "900 K": [-884, -686, -488, -290]}, "third": {"300 K": [-763, -564, -367, -176], "600 K": [-848, -650, -452, -257], "900 K": [-823, -624, -426, -229]}}, "conductivity_over_relaxation_time_1e18_per_ohm_m_s": {"300 K": [0.0021, 0.021, 0.21, 1.9], "600 K": [0.0013, 0.013, 0.13, 1.1], "900 K": [0.00089, 0.0089, 0.088, 0.81]}, "conductivity_over_relaxation_time_by_axis_1e18_per_ohm_m_s": {"best conducting": {"300 K": [0.0051, 0.051, 0.51, 4.6], "600 K": [0.003, 0.03, 0.3, 2.6], "900 K": [0.002, 0.02, 0.2, 1.8]}, "second": {"300 K": [0.00078, 0.0077, 0.076, 0.6], "600 K": [0.00043, 0.0043, 0.043, 0.37], "900 K": [0.00035, 0.0035, 0.035, 0.35]}, "third": {"300 K": [0.00042, 0.0042, 0.042, 0.37], "600 K": [0.00036, 0.0036, 0.036, 0.35], "900 K": [0.00031, 0.0031, 0.031, 0.29]}}, "fermi_level_above_the_conduction_band_bottom_eV": {"300 K": [-0.18, -0.12, -0.06, 0.01], "600 K": [-0.4, -0.28, -0.16, -0.04], "900 K": [-0.64, -0.46, -0.28, -0.09]}, "conductivity_mass_in_electron_masses": {"300 K": [13, 13, 14, 15], "600 K": [22, 22, 22, 25], "900 K": [32, 32, 32, 35]}, "seebeck_mass_in_electron_masses": {"300 K": [7.2, 7.2, 7.1, 5.8], "600 K": [4.7, 4.7, 4.6, 4.1], "900 K": [3.9, 3.9, 3.9, 3.6]}, "highest_power_factor_over_relaxation_time_1e10_W_per_m_K2_s": {"300 K": 4.4, "600 K": 3.8, "900 K": 3.7}, "doping_at_that_power_factor_per_cm3": {"300 K": 6e+20, "600 K": 8e+20, "900 K": 1e+21}, "seebeck_coefficient_at_that_power_factor_microvolt_per_K": {"300 K": -198, "600 K": -203, "900 K": -215}, "gap_of_these_bands_eV": 3.82}, "structure": {"cell": {"a": 13.713, "b": 7.641, "c": 8.842, "beta": 122.23}, "sites": [["In", "4a", 0, 0.2292, 0], ["N", "4a", 0.0294, 0.4918, 0.7616], ["N", "4a", 0.2309, 0.162, 0.1845], ["N", "4a", 0.4321, 0.4388, 0.6996], ["O", "4a", 0.0424, 0.3321, 0.8116], ["O", "4a", 0.0559, 0.3864, 0.3635], ["O", "4a", 0.1615, 0.0593, 0.0649], ["O", "4a", 0.1908, 0.2958, 0.2156], ["O", "4a", 0.3361, 0.1312, 0.2678], ["O", "4a", 0.3648, 0.3312, 0.5858], ["O", "4a", 0.4074, 0.5103, 0.8023], ["O", "4a", 0.4879, 0.0118, 0.5952], ["O", "4a", 0.5246, 0.4723, 0.7075]], "relaxed_in": "r²SCAN", "starting_structure": "a calculated one from the Alexandria database"}, "ground_state": {"method": "r²SCAN", "program": "dft", "energy_above_hull_meV_per_atom": 0, "magnetic_order": "none"}, "notes_on_the_results": {"notes": ["The electrons are so heavy that they may hop rather than move in bands, which the calculation assumes.", "The bands have a gap of 3.82 eV, against a gap of 3.82 eV without spin–orbit coupling.", "Within 0.3 eV of their bottom, the conduction bands have minima at Γ (one valley), at a point near k = (0, 0.31, 0) (2 valleys, 0.10 eV higher), at a point near k = (0.94, 0, −0.25) (2 valleys, 0.20 eV higher) and at the zone-boundary point k = (1, 0, −0.5) (one valley, 0.25 eV higher). Here k is in the reciprocal axes of the conventional cell. Valleys with a barrier of under 15 meV between them count as one.", "The highest power factor is sought among the dopings of 10¹⁷ to 10²¹ per cm³ that give the coefficient the carriers' own sign, and leave the Fermi level within 0.5 eV of the gap. At 900 K it is still rising at one of those limits.", "The remaining notes are on the crystal's structure and ground state.", "The crystal's relaxation moved far from the starting structure."]}, "run_times": {"this_property": ["r²SCAN+SOC single point with band energies, 2 runs (26 atoms, 3×3×3 k-mesh): 45 s (bands at 37 k-points) and 89 s (bands at 32 k-points) on 16 vCPUs.", "BoltzTraP2, band interpolation and Boltzmann transport (26 atoms, 30 bands, 37 irreducible k-points): 8 s on 4 vCPUs (Intel Xeon).", "BoltzTraP2, band interpolation and search for valleys (26 atoms, 30 bands, 37 irreducible k-points): 3 s on 4 vCPUs (Intel Xeon).", "Together these used 36 vCPU-minutes."]}}